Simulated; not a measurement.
{"formula": "Ni4Ir3Zn", "space_group": "C2/m", "property": "magnetocrystalline anisotropy and orbital moments", "method": {"name": "r²SCAN with spin–orbit coupling, in the projected form, by second variation, summed by tetrahedra, without the spins' canting", "program": "dft", "known_error": "On 20 ferromagnetic metals in our tests, given their measured structures and orders, it had the measured easy direction for 16 and the anisotropy constant within a factor of two for 10, but another order can reverse its sign. r²SCAN has no unique form for spins that can tilt. On 60 random magnets with small cells, in the DFT code but with smearing, older PAW data and coarser k-meshes, the spin–orbit part in its multicollinear form, which we trust less, differed from the projected form's by a median of 21%, and had the other sign for 6."}, "notes": ["The anisotropy field is 2K/M, the magnetic hardness is √(K/μ₀M²), and the bound on the energy product is for a coercivity as large as that field.", "With so heavy an element, second variation can be a third off a self-consistent result.", "The anisotropy is for 0 K, and includes the dipolar energy. We haven't tested the orbital moments against measurements.", "An element's sites are numbered as they come in the structure.", "The remaining notes are on the crystal's structure and ground state.", "r²SCAN can give a metal moments that are too large, or that the real one lacks, and can choose the wrong order."], "caution": "The crystal's structure or ground state is in some doubt; see the notes after the results.", "structure": {"cell": {"a": 17.033, "b": 2.656, "c": 4.413, "beta": 94.62}, "sites": [["Ni", "4i", 0.1296, 0, 0.3802], ["Ni", "4i", 0.2511, 0, 0.7442], ["Ir", "2a", 0, 0, 0], ["Ir", "4i", 0.3699, 0, 0.1198], ["Zn", "2d", 0, 0.5, 0.5]], "relaxed_in": "r²SCAN", "starting_structure": "a calculated one from the Alexandria database"}, "values": {"anisotropy_constant_MJ_per_m3": 6.89, "anisotropy_energy_meV_per_magnetic_atom": 1.1, "easy_axis": "[0.45 0 1]", "hard_axis": "b", "direction_is_clear_of_the_k_point_error": true, "anisotropy_field_T": 42, "magnetic_hardness_parameter": 7.18, "bound_on_the_energy_product_kJ_per_m3": 33, "spin_magnetisation_T": 0.41, "orbital_moments_μB": {"spins along [0.45 0 1]": {"Ni1": 0.035, "Ni2": 0.048, "Ir1": 0.001, "Ir2": 0.056}, "spins along [−0.13 0 1]": {"Ni1": 0.038, "Ni2": 0.053, "Ir1": 0.008, "Ir2": 0.045}}}, "ground_state": {"method": "r²SCAN", "program": "dft", "energy_above_hull_meV_per_atom": 49, "magnetic_order": "ferromagnetic", "kind_of_order_is_decided_in_this_method": false}, "notes_on_the_results": {"notes": ["Spin–orbit coupling is added to the collinear state by second variation. In r²SCAN the spin moments within atomic spheres are Ni1 0.58, Ni2 0.87, Ir1 0.08, Ir2 0.37 μB. The magnetic atoms are taken to be those of Ni1 and Ni2.", "The easiest direction is [0.45 0 1]. Spins along [−0.13 0 1] cost 1.07 meV per magnetic atom more, and along b, the hardest, 1.35. The barrier between the first two is K = 6.89 MJ/m³, to within about 0.31 from the k-points and how they are summed.", "In meV per magnetic atom, the energy along [−0.13 0 1] less that along [0.45 0 1] is made of +0.97 from spin–orbit coupling in second variation with smearing, +0.10 from removing the smearing and +0.00 from the dipolar fields between the atoms (without a sample's shape). Half the change in each element's spin–orbit energy is Ni −0.12, Ir +0.60, Zn +0.00. That splits what two elements cause together equally between them, and would add up to the first part if second order were exact. Here the shares add up to +0.47, which is far from it, so they are at best a rough guide to which element causes the anisotropy.", "Orbital moments are means over a site's atoms, projected on orthogonalised (Löwdin) atomic orbitals, in second variation, and positive where parallel to the atom's spin.", "The dipolar part is summed over the spin density of the run without spin–orbit coupling. It leaves out each atom's field on itself, taking an atom to be all the points that lie nearest to it.", "In its projected form, r²SCAN sees the spin density only along the direction that is being tested, so a tilt of the spins away from that direction has no exchange field. Symmetry lets the spins cant when they lie along some of these directions. The projected form leaves out the energy of that canting, which can exceed the whole anisotropy, and reverse its sign.", "By the DFT code's own check, second variation's spin–orbit part may be off even in sign, through terms of higher order in the coupling or too coarse a k-mesh.", "The finest k-mesh has 13,824 points. The directions' energies are summed on it by tetrahedra, which have no smearing but converge more slowly with the k-mesh. The density, the spin and orbital moments and the elements' shares have a Gaussian smearing of 0.1 eV. The PAW data and the cutoff, of 627 eV, are the defaults of the DFT code.", "The remaining notes are on the crystal's structure and ground state.", "The magnetic order is undecided, since the lowest states are too close to rank with confidence."]}, "run_times": {"this_property": ["r²SCAN single point (8 atoms, 512 k-points, spin-polarised): 41 s on 8 vCPUs (Intel Xeon).", "NumPy and SciPy, dipolar sum over the spin density: 7 s on 8 vCPUs (Intel Xeon).", "r²SCAN single point with force-theorem magnetic anisotropy, continued from the converged state, 3 runs (8 atoms, 512 k-points, spin-polarised): from 2.1 min to 15 min (13,824-point k-mesh for the non-self-consistent bands) on 8 vCPUs (Intel Xeon), summing to 24 min.", "Together these used 3.3 vCPU-hours."]}}